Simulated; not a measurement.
{"formula": "KB3O5", "space_group": "P2_1/c", "property": "relaxed structure and ground state", "method": {"name": "r²SCAN0", "program": "dft", "in_general": "The crystal is relaxed with density functional theory in a plane-wave PAW code, using r²SCAN0, a hybrid of r²SCAN with a quarter of exact exchange, with spin. DFT starts from a learned potential's guess (PET-MAD or PET-OMat) where that lies near the starting structure, and from the starting structure too where the guess goes far. A few collinear magnetic orders are tried wherever a moment survives, and the relaxation keeps the starting symmetry unless such an order lowers it. All this is at 0 K, for perfectly ordered crystals, without zero-point energy, spin–orbit coupling, a Hubbard U or long-range dispersion forces. Here r²SCAN relaxes each crystal first and searches its magnetic orders. r²SCAN0 then relaxes it again on a coarser k-mesh, and its energy is corrected to the usual mesh by the change that r²SCAN shows between the two. In HSE06, where we tested it, that leaves an error of about 2 meV per atom in an insulator, and up to 20 in a metal. Where both functionals give a crystal no moments and a gap of over 0.15 eV, and r²SCAN shows that the coarser mesh displaces its structure, that is corrected in the same way."}, "structure": {"cell": {"a": 9.271, "b": 6.62, "c": 21.014, "beta": 94.37}, "sites": [["K", "4e", 0.068, 0.0412, 0.2609], ["K", "4e", 0.2329, 0.6958, 0.5373], ["K", "4e", 0.4026, 0.6864, 0.3832], ["B", "4e", 0.0171, 0.2024, 0.1117], ["B", "4e", 0.1052, 0.1419, 0.9001], ["B", "4e", 0.1478, 0.0043, 0.4208], ["B", "4e", 0.2012, 0.0739, 0.6668], ["B", "4e", 0.2576, 0.24, 0.5709], ["B", "4e", 0.3312, 0.249, 0.9634], ["B", "4e", 0.3534, 0.7018, 0.216], ["B", "4e", 0.4165, 0.0146, 0.2795], ["B", "4e", 0.4859, 0.2141, 0.372], ["O", "4e", 0.0176, 0.0036, 0.8698], ["O", "4e", 0.0627, 0.1567, 0.3926], ["O", "4e", 0.082, 0.1932, 0.6686], ["O", "4e", 0.1131, 0.6927, 0.9133], ["O", "4e", 0.1206, 0.1914, 0.0626], ["O", "4e", 0.2211, 0.9207, 0.7083], ["O", "4e", 0.2296, 0.0968, 0.9343], ["O", "4e", 0.2696, 0.0475, 0.4574], ["O", "4e", 0.2996, 0.1166, 0.6222], ["O", "4e", 0.3228, 0.8691, 0.2578], ["O", "4e", 0.3603, 0.2082, 0.0313], ["O", "4e", 0.3836, 0.0976, 0.3374], ["O", "4e", 0.3936, 0.7245, 0.6545], ["O", "4e", 0.4656, 0.2298, 0.9325], ["O", "4e", 0.4669, 0.5762, 0.2489]], "relaxed_in": "r²SCAN0", "starting_structure": "one from the Crystallography Open Database (Filatov et al., 2004), in which we moved two misplaced O atoms to complete its borate groups", "before_relaxation": {"space_group": "P2_1/c", "cell": {"a": 9.319, "b": 6.648, "c": 21.094, "beta": 94.38}, "sites": [["K", "4e", 0.0681, 0.0364, 0.2601], ["K", "4e", 0.2305, 0.6987, 0.5378], ["K", "4e", 0.4034, 0.6857, 0.3836], ["B", "4e", 0.0176, 0.2026, 0.112], ["B", "4e", 0.106, 0.1423, 0.9003], ["B", "4e", 0.1471, 0.0038, 0.4208], ["B", "4e", 0.2006, 0.0729, 0.6672], ["B", "4e", 0.255, 0.2394, 0.5708], ["B", "4e", 0.3315, 0.2496, 0.9634], ["B", "4e", 0.3526, 0.7031, 0.2159], ["B", "4e", 0.4161, 0.0157, 0.279], ["B", "4e", 0.4854, 0.2147, 0.3722], ["O", "4e", 0.0178, 0.0047, 0.8698], ["O", "4e", 0.0616, 0.157, 0.3927], ["O", "4e", 0.0824, 0.194, 0.6693], ["O", "4e", 0.1127, 0.6931, 0.9129], ["O", "4e", 0.1206, 0.1919, 0.0627], ["O", "4e", 0.2214, 0.916, 0.7075], ["O", "4e", 0.2298, 0.0962, 0.9343], ["O", "4e", 0.2695, 0.0461, 0.4576], ["O", "4e", 0.2992, 0.1155, 0.6224], ["O", "4e", 0.3292, 0.8743, 0.2507], ["O", "4e", 0.36, 0.2093, 0.0316], ["O", "4e", 0.3835, 0.098, 0.3376], ["O", "4e", 0.3934, 0.7232, 0.6542], ["O", "4e", 0.4656, 0.2299, 0.9328], ["O", "4e", 0.4668, 0.5771, 0.2489]]}}, "values": {"volume_Å3_per_atom": 11.91, "density_g_per_cm3": 2.35, "formation_energy_eV_per_atom": -2.634, "band_gap_eV": 8.09, "least_direct_gap_eV": 8.09, "magnetic_order": "none"}, "notes_on_the_results": {"notes": ["Relaxed KB₃O₅: space group P2_1/c, 108 atoms in the primitive cell, 11.91 Å³ per atom, 2.35 g/cm³", "Neighbours: K1 has 7 O (6 at 2.62 to 2.88 and 1 at 3.25 Å) [2 more O at 3.55 to 3.58 Å]. K2 has 10 O (7 at 2.79 to 2.93 and 3 at 3.34 to 3.39 Å) [1 more O at 3.76 Å]. K3 has 10 O at 2.74 to 3.44 Å [1 more O at 3.77 Å]. B1, B6 and B7 have 4 O at 1.45 to 1.48 Å. B2, B3, B4, B5, B8 and B9 have 3 O at 1.34 to 1.40 Å. O1, O2, O12 and O13 have 2 B at 1.35 to 1.46 Å (120 to 130° apart) and 2 K (1 at 2.79 to 2.89 and 1 at 3.25 to 3.44 Å). O3, O4, O7, O10 and O11 have 2 B at 1.35 to 1.48 Å (118 to 133° apart) and 2 K at 2.62 to 2.94 Å. O5, O6 and O15 have 2 B at 1.34 to 1.47 Å (122 to 124° apart) and 1 K at 2.82 to 3.02 Å. O8, O9 and O14 have 2 B at 1.35 to 1.46 Å (119 to 126° apart) and 2 K at 2.83 to 3.34 Å. The shortest K–B distance is 3.09 Å and K–K 3.56 Å.", "DFT ends in this structure both from the starting structure and from a learned potential's guess. Those two relaxations were in r²SCAN, from whose result r²SCAN0 went on.", "Formation energy: −2.634 eV per atom, from bcc K (space group Im-3m), α-rhombohedral B (space group R-3m) and O₂ molecules.", "Magnetism: no moments.", "r²SCAN had relaxed the crystal to 12.06 Å³ per atom.", "Band gap (r²SCAN0): 8.09 eV, direct, at Γ. On this structure r²SCAN's gap is 5.91 eV, and direct."]}, "run_times": {"this_calculation": ["The learned potential PET-MAD, first guess at the structure, which DFT may not use (108 atoms): 45 s on 4 vCPUs (AMD EPYC).", "r²SCAN single point, 5 runs (108 atoms): from 9 s (4 k-points) to 80 s (8 k-points, spin-polarised) on 16 vCPUs, summing to 3.5 min.", "r²SCAN relaxation, 2 runs (108 atoms, 5 steps): 27 s (8 k-points) and 60 s (9 k-points) on 16 vCPUs.", "r²SCAN0 relaxation (108 atoms, 4 k-points, 7 steps): 2.7 min on 32 vCPUs (AMD EPYC).", "r²SCAN single point with band energies, 2 runs (108 atoms, 8 k-points): 18 s (bands at 5 k-points) and 1.8 min (bands at 54 k-points) on 16 vCPUs (AMD EPYC).", "r²SCAN0 single point (108 atoms, 4 k-points): 32 s on 32 vCPUs (AMD EPYC).", "Together these used 3.6 vCPU-hours."]}}